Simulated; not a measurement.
{"formula": "SrMg2GeSi", "space_group": "I4mm", "property": "Bader charges", "method": {"name": "r²SCAN, with Bader's analysis of the density", "program": "our DFT code", "known_error": "In our tests on over 100 crystals, our DFT code's and VASP's mean charges of an element differed by 0.01 e in the median, and by about 0.3 e at most, in perchlorates, where our DFT code's match a calculation with all the electrons."}, "notes": ["A Bader charge is not an oxidation state: in a salt it's usually smaller, and in an alloy it also counts how the atoms share the space.", "Our own script averages the atoms' charges, and gives any maximum of the density on a bond between two like atoms of a non-metal or metalloid to those atoms.", "Electrons between the atoms, as in an electride, count as an atom's unless the density has a maximum there."], "structure": {"cell": {"a": 4.507, "c": 11.294}, "sites": [["Sr", "2a", 0, 0, 0], ["Mg", "4b", 0, 0.5, 0.2492], ["Ge", "2a", 0, 0, 0.3896], ["Si", "2a", 0, 0, 0.6121]], "relaxed_in": "r²SCAN", "starting_structure": "a calculated one from the Open Quantum Materials Database"}, "values": {"mean_charges_e": {"Sr": 1.38, "Mg": 1.5, "Ge": -2.2, "Si": -2.17}, "mean_basin_volumes_Å3": {"Sr": 20.4, "Mg": 7.2, "Ge": 40.0, "Si": 39.8}}, "ground_state": {"method": "r²SCAN", "program": "our DFT code", "energy_above_hull_meV_per_atom": 10, "magnetic_order": "none"}, "run_times": {"this_property": ["Our DFT code, r²SCAN single point with Bader charges (5 atoms, 864 k-points): 15 s on 4 vCPUs (AMD EPYC)."]}}